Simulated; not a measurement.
{"material": "amorphous Hf₄₃Y₃₆Al₂₁ oxynitride with 43% N", "family": "amorphous high-κ oxides", "design": {"base": "Hf", "second": "Y", "second_percent": 36, "third": "Al", "third_percent": 21, "fourth": null, "fourth_percent": 0, "nitrogen": 43}, "nominal_atomic_percent": {"Al": 8.71, "Hf": 17.83, "N": 25.17, "O": 33.36, "Y": 14.93}, "method": "One cell of this glass, which learned potentials quenched from the melt and DFT then relaxed. One cell's values scatter about the glass's. Springs kept the hot anions from pairing. So fast a quench leaves more disorder than a real glass has, and the composition may really crystallise or unmix. VASP then calculated the cells in r²SCAN+rVV10 at one k-point, without spin. A cell counts as relaxed if no force is over 0.15 eV/Å. A learned potential proposes how the ions follow a strain or a field, and directions in which it slides are pinned. That can leave one cell's modulus a fifth too high. The moduli are Voigt's averages, an upper bound. Neighbours are counted within 1.32 times the cation's usual distance to its three nearest anions, and their means are over the cations. The mean bond length averages each kind of bond's median. The formation energy is from the elements' crystals and molecules, whose runs had their own cutoff and k-meshes, with no correction. The electrons' responses are plain r²SCAN's. The spectrum is of independent electrons on a finer mesh, with the empty bands raised by HSE06's shift. Tauc's line is fitted where α is 30,000 to 200,000 per cm, and no gap is given where it ends well below the cells' lowest transitions. The index is at 633 nm, from ε∞ in a finite field, with that spectrum's dispersion.", "check_against_measurements": {"summary": "Against measurements on dense films and bulk glasses of oxides and oxynitrides, this method's mean error, and its root-mean-square error in a change, were: density 1% low and 5% (45 cases); Young's modulus 18% low and 21% (29 cases); index 1% high and 3% (34 cases); dielectric constant κ 3% low and 37% (76 cases); Tauc gap 13% low and 23% (31 cases, and 1 with no value). Over amorphous materials of all sorts, they were 1% high and 2% for 50 bond lengths, and 1% high and 13% for 53 coordination numbers. No formation energy or thermal conductivity was compared.", "properties": {"density": {"bar": "met", "least_change_taken_as_resolved": "12%"}, "Young's modulus": {"bar": "missed, with an error in a change of 21% (23% among films), against a bar of 11% and 64% for predicting no change", "least_change_taken_as_resolved": "26%"}, "refractive index": {"bar": "missed, with an error in a change of 4.1% among films, against a bar of 3.5% and 19% for predicting no change", "least_change_taken_as_resolved": "7%"}, "dielectric constant κ": {"bar": "missed, with an error in a change of 37% (45% among films), against a bar of 15% and 90% for predicting no change", "least_change_taken_as_resolved": "57%"}, "Tauc gap": {"bar": "missed, with an error in a change of 23%, against a bar of 9% and 39% for predicting no change", "least_change_taken_as_resolved": "26%"}, "mean bond length": {"bar": "missed, with an error in a change of 2.7% among films, against a bar of 2% and 22% for predicting no change", "least_change_taken_as_resolved": "4%"}, "mean coordination number": {"bar": "missed, with an error in a change of 13% (15% among films), against a bar of 10% and 69% for predicting no change", "least_change_taken_as_resolved": "17%"}}}, "atoms_in_the_cell": {"Al": 9, "Hf": 18, "N": 26, "O": 33, "Y": 15}, "density_g_per_cm3": 7.095, "youngs_modulus_gpa": 129.227, "mean_coordination": 5.5, "mean_bond_length_angstrom": 2.171, "formation_energy_ev_per_atom": -2.755, "bulk_modulus_gpa": 134.966, "shear_modulus_gpa": 48.204, "failures": [], "structure_from_the_learned_potential": {"cubic_cell_side_angstrom": 11.005, "positions_angstrom": {"Al": [[8.201, 10.683, 5.79], [3.545, 8.083, 5.559], [0.479, 5.294, 0.659], [7.787, 1.807, 4.09], [3.88, 8.434, 8.48], [5.418, 0.777, 8.767], [4.55, 1.386, 3.525], [4.848, 10.595, 6.002], [6.49, 1.982, 1.081]], "Hf": [[5.675, 5.81, 7.205], [7.436, 10.102, 10.64], [3.972, 10.841, 0.446], [0.594, 7.28, 3.27], [6.927, 8.682, 7.724], [1.238, 1.789, 2.664], [9.928, 2.979, 0.46], [9.363, 7.889, 0.422], [9.957, 10.481, 2.989], [6.162, 6.795, 4.435], [10.977, 1.595, 5.499], [6.401, 7.093, 10.418], [0.641, 3.318, 8.705], [10.498, 4.188, 3.531], [5.381, 4.062, 3.368], [5.375, 2.865, 6.579], [6.405, 3.82, 9.814], [10.966, 0.017, 10.823]], "N": [[4.865, 4.154, 8.208], [3.493, 4.615, 2.869], [0.655, 5.726, 4.568], [5.824, 4.694, 5.349], [8.162, 8.05, 9.299], [6.108, 0.179, 0.837], [7.229, 8.349, 0.824], [3.239, 1.318, 2.113], [1.074, 2.921, 4.349], [4.574, 10.731, 4.218], [9.418, 2.679, 4.538], [7.56, 5.464, 10.642], [3.716, 9.398, 6.889], [8.218, 10.993, 3.951], [5.387, 7.401, 8.525], [7.048, 7.088, 6.292], [10.374, 6.488, 1.706], [6.312, 2.165, 2.969], [0.643, 3.651, 1.689], [5.997, 5.812, 2.648], [6.278, 10.23, 9.023], [0.616, 0.249, 3.986], [10.753, 1.813, 9.881], [9.819, 9.69, 1.044], [10.578, 4.54, 10.219], [5.349, 3.277, 0.417]], "O": [[7.922, 2.372, 10.85], [0.862, 10.06, 9.177], [4.205, 2.615, 4.861], [10.302, 8.666, 3.854], [2.391, 7.397, 8.636], [9.802, 3.535, 7.621], [4.262, 9.278, 1.698], [10.231, 6.985, 7.224], [1.661, 4.739, 7.514], [1.939, 8.274, 4.859], [10.506, 1.162, 1.61], [10.76, 7.602, 10.015], [6.551, 10.252, 6.271], [2.293, 3.477, 9.869], [4.573, 7.946, 4.091], [7.088, 2.179, 5.774], [7.418, 4.807, 7.919], [4.611, 6.294, 10.904], [1.764, 10.479, 0.728], [9.401, 0.692, 6.65], [8.801, 5.459, 4.274], [1.164, 1.705, 7.237], [8.782, 9.213, 6.615], [4.547, 0.997, 7.14], [6.568, 2.109, 8.505], [3.667, 6.43, 6.222], [2.075, 5.953, 0.282], [7.513, 8.017, 3.685], [8.948, 3.791, 2.066], [2.038, 7.963, 2.094], [3.536, 9.393, 9.937], [3.917, 0.96, 9.7], [9.172, 10.695, 9.61]], "Y": [[3.174, 5.368, 9.242], [8.057, 5.689, 1.995], [2.592, 4.375, 4.902], [1.775, 8.267, 10.731], [8.828, 1.618, 8.559], [9.187, 5.728, 8.924], [2.686, 9.856, 3.237], [3.919, 6.665, 1.912], [2.476, 0.196, 8.161], [6.259, 9.687, 2.785], [10.072, 8.983, 8.375], [9.079, 7.47, 5.287], [3.185, 3.425, 0.873], [1.283, 6.662, 6.691], [8.318, 4.108, 5.954]]}}, "structure_relaxed_by_dft": {"cubic_cell_side_angstrom": 10.996, "positions_angstrom": {"Al": [[8.197, 10.68, 5.79], [3.571, 8.062, 5.536], [0.47, 5.285, 0.644], [7.795, 1.815, 4.095], [3.86, 8.428, 8.468], [5.409, 0.78, 8.765], [4.564, 1.379, 3.525], [4.842, 10.589, 5.998], [6.493, 1.987, 1.094]], "Hf": [[5.656, 5.809, 7.194], [7.431, 10.09, 10.635], [3.98, 10.858, 0.454], [0.605, 7.279, 3.265], [6.9, 8.681, 7.712], [1.245, 1.797, 2.634], [9.931, 2.969, 0.443], [9.341, 7.864, 0.448], [9.955, 10.481, 2.971], [6.205, 6.767, 4.417], [10.984, 1.588, 5.484], [6.366, 7.095, 10.423], [0.641, 3.321, 8.683], [10.493, 4.195, 3.517], [5.347, 4.052, 3.389], [5.391, 2.845, 6.599], [6.397, 3.811, 9.819], [10.958, 0.019, 10.812]], "N": [[4.854, 4.148, 8.197], [3.462, 4.654, 2.906], [0.631, 5.735, 4.581], [5.842, 4.682, 5.352], [8.138, 8.079, 9.314], [6.117, 0.18, 0.855], [7.211, 8.34, 0.85], [3.262, 1.341, 2.115], [1.065, 2.928, 4.325], [4.561, 10.717, 4.216], [9.424, 2.693, 4.542], [7.543, 5.469, 10.625], [3.736, 9.368, 6.868], [8.233, 10.991, 3.952], [5.369, 7.391, 8.526], [7.052, 7.076, 6.296], [10.359, 6.448, 1.725], [6.318, 2.167, 2.98], [0.652, 3.639, 1.657], [5.986, 5.789, 2.632], [6.255, 10.222, 9.033], [0.636, 0.244, 3.967], [10.754, 1.808, 9.863], [9.838, 9.661, 1.034], [10.561, 4.537, 10.194], [5.336, 3.259, 0.426]], "O": [[7.914, 2.381, 10.817], [0.855, 10.04, 9.186], [4.216, 2.61, 4.859], [10.315, 8.67, 3.845], [2.371, 7.402, 8.627], [9.801, 3.533, 7.62], [4.259, 9.269, 1.673], [10.214, 6.979, 7.224], [1.662, 4.734, 7.464], [1.959, 8.25, 4.83], [10.481, 1.154, 1.603], [10.725, 7.584, 10.022], [6.547, 10.255, 6.271], [2.282, 3.493, 9.851], [4.612, 7.928, 4.081], [7.108, 2.155, 5.789], [7.399, 4.773, 7.916], [4.597, 6.234, 10.897], [1.776, 10.51, 0.747], [9.423, 0.675, 6.644], [8.753, 5.46, 4.263], [1.172, 1.698, 7.226], [8.77, 9.205, 6.612], [4.54, 0.987, 7.139], [6.548, 2.109, 8.492], [3.679, 6.424, 6.23], [2.064, 5.948, 0.28], [7.538, 8.013, 3.682], [8.94, 3.755, 2.06], [2.032, 7.971, 2.076], [3.508, 9.409, 9.908], [3.919, 0.979, 9.707], [9.162, 10.712, 9.623]], "Y": [[3.163, 5.374, 9.213], [8.037, 5.64, 1.972], [2.576, 4.351, 4.966], [1.76, 8.264, 10.721], [8.816, 1.625, 8.534], [9.164, 5.732, 8.907], [2.67, 9.866, 3.224], [3.925, 6.68, 1.922], [2.485, 0.189, 8.182], [6.251, 9.66, 2.785], [10.048, 8.983, 8.374], [9.08, 7.469, 5.282], [3.186, 3.488, 0.868], [1.275, 6.675, 6.681], [8.313, 4.11, 5.958]]}}, "run_times": ["melt and quench on the learned potential PET-MAD-S 1.6 (with VASP's single points, to correct its pressure), 6 runs (99 to 101 atoms): 7,226 to 7,658 s each on 4 vCPUs (AMD EPYC).", "r²SCAN+rVV10 relaxation in VASP, 6 runs (99 to 101 atoms): 323 to 824 s each on 16 vCPUs (AMD EPYC, Intel Xeon).", "r²SCAN response to a field in VASP, 4 runs (99 to 101 atoms): 1,576 to 1,921 s each on 16 vCPUs (AMD EPYC).", "r²SCAN+rVV10 force constants in VASP, 4 runs (99 to 101 atoms): 740 to 1,082 s each on 16 vCPUs (AMD EPYC).", "r²SCAN+rVV10 elastic constants in VASP, 6 runs (99 to 101 atoms): 730 to 1,350 s each on 16 vCPUs (AMD EPYC, Intel Xeon).", "HSE06 levels in VASP, 4 runs (99 to 101 atoms): 163 to 319 s each on 16 vCPUs (AMD EPYC, Intel Xeon).", "r²SCAN optical spectrum in VASP, 4 runs (99 to 101 atoms): 925 to 1,255 s each on 16 vCPUs (AMD EPYC, Intel Xeon)."]}